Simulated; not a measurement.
{"formula": "Nb2Co2Pd", "space_group": "P4/mbm", "property": "magnetic ordering temperature, exchange couplings and magnons", "method": {"name": "r²SCAN linear response, with a classical Monte Carlo", "program": "The DFT code and UppASD 6.0.2"}, "notes": ["The spins are turned slightly, with all the electrons free to relax, and the energy is mapped on E = −Σ J e·e over pairs of unit vectors, so a positive J favours parallel spins.", "The Curie–Weiss temperature is much rougher than an ordering temperature, and can have the wrong sign where couplings compete.", "A coupling's neighbours are the number of such pairs that an atom of its first site has, on average.", "The remaining notes are on the crystal's structure and ground state.", "r²SCAN puts the magnetic metals Cr, Fe and Co too low in energy beside many of their compounds, so one that has been made can seem unstable, most of all where that element is among its competing phases.", "r²SCAN can give a metal moments that are too large, or that the real one lacks, and can choose the wrong order."], "caution": "Some of these results are doubtful; see the notes after them.", "values": {"neel_temperature_K": 208, "mean_field_temperature_K": 274, "curie_weiss_temperature_K": 4.8, "model_keeps_the_order": true, "magnon_bandwidth_meV": 259, "fastest_magnon_speed_km_per_s": 73, "slowest_magnon_speed_km_per_s": 32, "mean_spins_by_hirshfeld_partitioning_μB": {"Co": 0.76}, "chief_couplings": [{"pair": "Co–Co", "distance_Å": 2.55, "neighbours": 1, "spins": "parallel", "J_meV": -4.5}, {"pair": "Co–Co", "distance_Å": 2.99, "neighbours": 2, "spins": "parallel", "J_meV": 10.8}, {"pair": "Co–Co", "distance_Å": 3.83, "neighbours": 4, "spins": "opposed", "J_meV": -2.1}, {"pair": "Co–Co", "distance_Å": 3.93, "neighbours": 2, "spins": "parallel", "J_meV": -0.41}, {"pair": "Co–Co", "distance_Å": 4.86, "neighbours": 8, "spins": "opposed", "J_meV": -3.5}, {"pair": "Co–Co", "distance_Å": 5.98, "neighbours": 2, "spins": "parallel", "J_meV": 8.6}, {"pair": "Co–Co", "distance_Å": 6.96, "neighbours": 8, "spins": "opposed", "J_meV": -0.5}, {"pair": "Co–Co", "distance_Å": 7.22, "neighbours": 1, "spins": "parallel", "J_meV": 1.4}]}, "structure": {"cell": {"a": 6.906, "c": 2.988}, "sites": [["Nb", "4g", 0.1704, 0.6704, 0], ["Co", "4h", 0.3696, 0.8696, 0.5], ["Pd", "2b", 0, 0, 0.5]], "relaxed_in": "r²SCAN", "starting_structure": "a calculated one from the Alexandria database"}, "ground_state": {"method": "r²SCAN", "program": "dft", "energy_above_hull_meV_per_atom": 51, "magnetic_order": "antiferromagnetic"}, "notes_on_the_results": {"notes": ["The state that began with all its spins parallel has moments of quite other sizes, and lies 15 meV per spin above this order in r²SCAN, which is far less than in the model. So its spins don't follow the model, and none of these values can be relied on.", "In this calculation it is a metal. The spins of Co are given the atoms' own moments, by Hirshfeld's partitioning, since the DFT code's figure for the moment that turns with each is much smaller, or of the other sign. The magnons depend on that choice, and are rough.", "All of one atom's couplings add up to: Co +70.8 meV. In such a sum each counts as positive where it favours this order. The model fades them out between 12 and 24 Å, and each sum is of the faded ones, though the chief couplings are given whole. In the model, parallel spins lie 35 meV per spin above this order, with the structure held.", "In the model this order is stable against every small turn, so no spiral, canting or other order lies lower.", "Moments this small change their size as they turn, which the model leaves out, so the temperatures may be wrong by a factor of two or more.", "The magnons are from linear spin-wave theory without anisotropy. The higher magnons would be broadened by the electrons' spin flips. The model holds these small moments at a fixed size, so its magnons may be far off.", "The response is on a k-mesh of 833 points, with a smearing of 0.1 eV.", "A metal's distant couplings converge slowly. In our test on 142 metals of up to 16 atoms, by the force theorem, a k-mesh 1.5 times as fine, with the couplings faded out by 36 Å, changed the mean-field temperature by a median 1%. It changed those stiffnesses and magnon speeds that we would give as values by a median 3%, and one in ten by over 14%, and it reversed the order's stability against small turns in 9 of the metals."]}, "run_times": {"this_property": ["r²SCAN single point (10 atoms, 108 k-points, spin-polarised, light settings): 16 s on 4 vCPUs (AMD EPYC).", "r²SCAN single point with exchange couplings (10 atoms, 833 k-points, spin-polarised): 10 min on 16 vCPUs (Intel Xeon).", "UppASD, classical Heisenberg Monte Carlo temperature scan with the model's ground state and spin waves (4 spins and 3,234 couplings per cell, supercells of some thousands of spins): 6.2 min on 4 vCPUs (AMD EPYC).", "Together these used 3.2 vCPU-hours."]}}